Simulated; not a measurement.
{"formula": "ThRuH6", "space_group": "R-3m", "property": "band gap", "method": {"name": "HSE06, without phonons or spin–orbit coupling, but for the values that name the coupling", "program": "dft", "known_error": "In our tests on 13 compounds of Ru, Rh or Os without moments, to which it gave under 2.3 eV, HSE06's gap was always wider than the measured one, by 0.35 eV on average."}, "notes": ["If this gap lies between the filled and the empty d levels of Ru, excitations within that shell can absorb light far below it.", "HSE06's band edges were sought on its k-mesh, at points where the ground state's bands lie at or near their edges, and where its own levels pointed to a narrower gap. So a place that symmetry doesn't fix is usually taken from those bands, and is only rough.", "The change that spin–orbit coupling makes to the gap is from HSE06 made self-consistent with it.", "Coordinates of k are in the reciprocal axes of the conventional cell."], "values": {"band_gap_eV": 3.28, "gap_type": "indirect", "valence_top_at": "Γ", "conduction_bottom_at": "near k = (0, 0.28, 0.12)", "least_direct_gap_eV": 3.62, "least_direct_gap_at": "near k = (0, 0.3, 0.56)", "band_gap_with_spin_orbit_eV": 3.23, "least_direct_gap_with_spin_orbit_eV": 3.6}, "structure": {"cell": {"a": 4.522, "c": 11.569}, "sites": [["Th", "3a", 0, 0, 0], ["Ru", "3b", 0, 0, 0.5], ["H", "18h", 0.1544, 0.8456, 0.2453]], "relaxed_in": "r²SCAN", "starting_structure": "a calculated one from the Alexandria database"}, "ground_state": {"method": "r²SCAN", "program": "dft", "energy_above_hull_meV_per_atom": 0, "band_gap_eV": 2.39, "band_gap_with_spin_orbit_eV": 2.4, "magnetic_order": "none"}, "run_times": {"this_property": ["HSE06 single point with band energies, 2 runs (8 atoms): 7 s (4×4×4 k-mesh, bands at 3 k-points) and 13 s (5×5×5 k-mesh, bands at 8 k-points) on 16 vCPUs (Intel Xeon).", "HSE06+SOC single point with band energies (8 atoms, 4×4×4 k-mesh, bands at 3 k-points): 33 s on 16 vCPUs (Intel Xeon).", "Together these used 14 vCPU-minutes."]}}